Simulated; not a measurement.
{"formula": "Cd4As2I3", "space_group": "Pa-3", "property": "relaxed structure and ground state", "method": {"name": "rVV10", "program": "VASP 6.6.1", "in_general": "The crystal is relaxed with density functional theory in VASP, a plane-wave PAW code, using rVV10, a nonlocal van der Waals functional, with spin. DFT starts from a learned potential's guess (PET-MAD or PET-OMat) where that lies near the starting structure, and from the starting structure too where the guess goes far. A few collinear magnetic orders are tried wherever a moment survives, and the relaxation keeps the starting symmetry unless such an order lowers it. All this is at 0 K, for perfectly ordered crystals, without zero-point energy, spin–orbit coupling or a Hubbard U. VASP gives the energies, forces and stresses, and our own optimiser moves the atoms and the cell, with the stress corrected for the finite cutoff.", "caveats": ["Spin–orbit coupling, which is left out, may narrow this gap. In our tests on 207 iodides, pooled over methods from PBE and r²SCAN to hybrids and G₀W₀, it took 0.2 eV off the gap in the median, and up to 0.5."]}, "values": {"volume_Å3_per_atom": 32.38, "density_g_per_cm3": 5.58, "formation_energy_eV_per_atom": -0.348, "band_gap_eV": 1.02, "least_direct_gap_eV": 1.02, "magnetic_order": "none"}, "structure": {"cell": {"a": 13.26}, "sites": [["Cd", "8c", 0.2187, 0.2187, 0.2187], ["Cd", "24d", 0, 0.2444, 0.5314], ["As", "8c", 0.1043, 0.1043, 0.1043], ["As", "8c", 0.4462, 0.4462, 0.4462], ["I", "24d", 0.0602, 0.7421, 0.6893]], "relaxed_in": "rVV10", "starting_structure": "a measured one from the Crystallography Open Database", "before_relaxation": {"space_group": "Pa-3", "cell": {"a": 12.993}, "sites": [["Cd", "8c", 0.2176, 0.2176, 0.2176], ["Cd", "24d", 0.0048, 0.2417, 0.5341], ["As", "8c", 0.1033, 0.1033, 0.1033], ["As", "8c", 0.4467, 0.4467, 0.4467], ["I", "24d", 0.0631, 0.7433, 0.6862]]}}, "measured": ["Measured at an unlisted temperature: a = 12.993 Å (Gallay et al., Acta Crystallographica B, 1975; COD 1001624). The relaxed volume is 6.3% larger. In the measured cell, the relaxed fractional coordinates put every atom within 0.08 Å of its measured place."], "notes_on_the_results": {"notes": ["Relaxed Cd₄As₂I₃: space group Pa-3, 72 atoms in the primitive cell, 32.38 Å³ per atom, 5.58 g/cm³", "Neighbours: Cd1 has 1 As at 2.63 Å and 3 I at 3.00 Å [CdAsI₃, with angles of 89 and 126°]. Cd2 has 2 As at 2.62 and 2.64 Å (146° apart) and 4 I at 3.04 to 3.79 Å. As1 has 4 Cd (3 at 2.62 and 1 at 2.63 Å). As2 has 1 As at 2.47 Å and 3 Cd at 2.64 Å. I has 5 Cd at 3.00 to 3.79 Å. The shortest Cd–Cd distance is 3.85 Å.", "Formation energy: −0.348 eV per atom, from hcp Cd (space group P6_3/mmc), grey As (space group R-3m) and solid I₂ (space group Cmce).", "Magnetism: no moments survive from a start with parallel spins.", "Band gap (rVV10): 1.02 eV, direct, at Γ. The valence bands are as high at a point near k = (0.33, 0, 0), to within 0.01 eV. Spin–orbit coupling, which is left out, may narrow this gap. In our tests on 207 iodides, pooled over methods from PBE and r²SCAN to hybrids and G₀W₀, it took 0.2 eV off the gap in the median, and up to 0.5. Here k is in the reciprocal axes of the conventional cell."]}, "run_times": {"this_calculation": ["The learned potential PET-MAD, first guess at the structure, which DFT may not use (72 atoms): 12 s on 4 vCPUs (Intel Xeon).", "VASP, rVV10 single point, 2 runs (72 atoms): 23 min (4 k-points, spin-polarised, light settings) and 24 min (3×3×3 k-mesh) on 32 vCPUs (AMD EPYC).", "The learned potential PET-OMat, finite-difference Hessian to precondition DFT's relaxation (72 atoms): 16 s on 4 vCPUs (Intel Xeon).", "VASP, rVV10 relaxation (72 atoms, 4 k-points, 3 steps): 49 min on 32 vCPUs (AMD EPYC).", "VASP, rVV10 single point with band energies (72 atoms, 4 k-points, bands at 9 k-points): 51 min on 32 vCPUs (AMD EPYC).", "Together these used 79 vCPU-hours."]}}